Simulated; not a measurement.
{"formula": "Zr2Al", "space_group": "P6_3/mmc", "property": "optical response and colour of a metal", "method": {"name": "r²SCAN", "program": "dft", "known_error": "In our tests on 21 metals, its reflectance near 633 nm missed the measured one by 4 percentage points in the median, but by 19 to 28 in copper, TiN and AuAl₂, and in an earlier test by 38 in VN."}, "notes": ["The spectrum is that of independent particles, without local fields or spin–orbit coupling. The free electrons' damping isn't calculated, but taken as 0.1 eV. The transitions between bands are smeared by 0.1 eV, and their lifetimes, which would smooth peaks and dips, are left out.", "A reflectance is a flat surface's at normal incidence, and the colour is that of its mirror reflection in daylight. They and ε are means over polarisations. The film is free-standing and has that mean ε, and the sunlight is AM1.5G. The sphere is far smaller than the wavelength, and a value for a range is a mean over photon energy. The dip is the lowest clear local minimum from 390 to 750 nm, and its place is only rough.", "The lowest plasmon is taken as the first energy at which ε₁ rises through zero with an ε₂ under 2, or under 5 if that zero is sharp. The strongest peak of energy loss can lie far higher. Over 8 eV ε₁ often grazes zero, so the plasmon can be many eV wide, and another zero could have counted. Its energy hasn't been tested against measurement."], "caution": "The crystal's structure or ground state is in some doubt; see the notes after the results.", "values": {"unscreened_plasma_energy_of_free_electrons_eV": 3.87, "least_unscreened_plasma_energy_over_polarisations_eV": 3.46, "polarisation_of_plasmon_and_onset": "along c", "lowest_plasmon_eV": 15.6, "interband_onset_eV": null, "reflectance_percent": {"450 nm": 54, "550 nm": 52, "633 nm": 50, "650 nm": 49}, "permittivity_at_633_nm": {"ε1": 7.4, "ε2": 22}, "dip_in_reflectance": {"wavelength_nm": 500, "reflectance_percent": 47}, "interband_ε2": {"0.5 eV": 24, "0.75 eV": 22, "1 eV": 26, "1.25 eV": 26, "1.5 eV": 23, "2 eV": 22, "3 eV": 18, "5 eV": 7.2}, "colour_CIELAB": {"L*": 77, "a*": 2, "b*": -2, "C*": 2}, "sunlight_absorbed_by_an_opaque_piece_percent": 46, "daylight_through_a_10_nm_film_percent": 22, "width_of_hyperbolic_range_eV": 0.0, "absorption_of_a_small_sphere_in_water_um2_per_um3": {"400 to 700 nm": 12, "700 to 1350 nm": 5.3}, "mean_interband_ε2_from_800_to_2500_nm": 24}, "structure": {"cell": {"a": 4.899, "c": 5.937}, "sites": [["Zr", "2a", 0, 0, 0], ["Zr", "2c", "1/3", "2/3", 0.25], ["Al", "2d", "1/3", "2/3", 0.75]], "relaxed_in": "r²SCAN", "starting_structure": "a calculated one from the Materials Project"}, "ground_state": {"method": "r²SCAN", "program": "dft", "energy_above_hull_meV_per_atom": 11, "magnetic_order": "none"}, "notes_on_the_results": {"notes": ["The free electrons' plasma energy is 3.87 eV (3.5 across c and 4.6 along c). The plasmon is given for light polarised along c, where the crystal conducts best. That polarisation's ε₁ first rises through zero at 0.95 eV, but with an ε₂ of 15 that is too damped to count as a plasmon. The lowest zero that is sharp, or has little loss, is the plasmon at 15.60 eV.", "Up to 8 eV, the mean ε₂ of the transitions between bands has local peaks of 27 at 1.1 eV and 7.5 at 6.8 eV. For light polarised along c, the ε₂ of the transitions between bands is already over 1 at 0.3 eV, the lowest energy that is looked at, so no onset is given. A clear window, in which it stays under 1 just above the plasmon, is looked for only where the plasmon lies under 5 eV.", "At 633 nm, by axis, ε is 7.8 + 26i across c and 6.5 + 14i along c. Depending on the polarisation, it reflects 54% across c and 42% along c, a contrast of 12 points.", "The absorption of a small sphere of it in water has no strong, clear peak between 0.5 and 5 eV, but rises to 75 μm² per μm³ by 5 eV. The sphere's plasmon needs ε₁ near −3.5 and a small ε₂.", "From 6.19 eV to 6.74 eV, ε₁ is negative for one polarisation and positive for another, and that is the widest of several such stretches. But to count as hyperbolic it has to be larger in size than ε₂ in both, and no such range is 0.05 eV wide. Within that stretch it comes nearest at 6.28 eV, where ε is 0.29 + 5.4i across c and −1.7 + 6.6i along c.", "The remaining notes are on the crystal's structure and ground state.", "Learned potentials relaxed some other structures of this formula and put them higher, and DFT didn't calculate them, so one may still be lower."]}, "run_times": {"this_property": ["r²SCAN single point with independent-particle optics (6 atoms, 648 k-points, 56 empty bands): 8.4 min on 4 vCPUs (AMD EPYC)."]}}